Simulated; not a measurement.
{"formula": "KCrP2Se4S3", "space_group": "C2", "property": "electric field gradients and quadrupole couplings", "method": {"name": "r²SCAN+rVV10", "program": "dft", "known_error": "In our tests on 74 crystals, none a known magnet or with a U, 83 quadrupole couplings lay typically 10% from the measured ones, but small ones can be far off, and in four salts with nearly degenerate d orbitals Fe's Mössbauer splittings were mostly 1.6 to 3 times too large."}, "notes": ["The gradients are for atoms at rest. Vzz is the tensor's principal value of largest size. A coupling is the size of eQVzz/h, for the isotope's tabulated quadrupole moment Q (Stone, IAEA, INDC(NDS)-0833, 2021). A site's number counts its element's sites in the structure's order.", "The gradients are those of the magnetic state, whose order, uneven filling of the orbitals or slight distortion can give a site a gradient or an asymmetry that the structure's symmetry forbids. Where it makes a site's atoms differ, the largest is given. An NQR line leaves out the hyperfine field of that order, which would split it.", "The remaining notes are on the crystal's structure and ground state.", "Without a U, the gap in r²SCAN+rVV10 of a compound with moments on an open d shell can be several times too narrow.", "r²SCAN+rVV10 can choose the wrong magnetic order, or give one to a crystal that really has none."], "caution": "Some of these results are doubtful; see the notes after them.", "values": {"sites": {"K": {"Vzz_1e21_V_per_m2": -1.39, "asymmetry": 0.92, "Vzz_axis": "at 35° to its shortest bond (to S)", "isotope": "39K", "quadrupole_coupling_size_MHz": 2.03, "highest_NQR_line_MHz": 1.15}, "Cr": {"Vzz_1e21_V_per_m2": -1.37, "asymmetry": 0.04, "isotope": "53Cr", "quadrupole_coupling_size_MHz": 4.95, "highest_NQR_line_MHz": 2.48}, "P": {"Vzz_1e21_V_per_m2": 3.43, "asymmetry": 0.11}, "Se1": {"Vzz_1e21_V_per_m2": 44.3, "asymmetry": 0.42}, "Se2": {"Vzz_1e21_V_per_m2": 43.8, "asymmetry": 0.55}, "S1": {"Vzz_1e21_V_per_m2": -19.4, "asymmetry": 0.64, "isotope": "33S", "quadrupole_coupling_size_MHz": 32.5, "highest_NQR_line_MHz": 17.3}, "S2": {"Vzz_1e21_V_per_m2": 17.3, "asymmetry": 0.47, "isotope": "33S", "quadrupole_coupling_size_MHz": 29.0, "highest_NQR_line_MHz": 15.0}}}, "structure": {"cell": {"a": 8.712, "b": 9.998, "c": 6.431, "beta": 100.06}, "sites": [["K", "2a", 0, 0, 0], ["Cr", "2b", 0, 0.4725, 0.5], ["P", "4c", 0.2032, 0.8225, 0.5773], ["Se", "4c", 0.1521, 0.6453, 0.7495], ["Se", "4c", 0.1864, 0.2985, 0.6995], ["S", "2b", 0, 0.947, 0.5], ["S", "4c", 0.1576, 0.4499, 0.2303]], "relaxed_in": "r²SCAN+rVV10", "starting_structure": "a calculated one from the Open Quantum Materials Database"}, "ground_state": {"method": "r²SCAN+rVV10", "program": "dft", "energy_above_hull_meV_per_atom": 4, "magnetic_order": "antiferromagnetic"}, "notes_on_the_results": {"notes": ["Where the asymmetry is near 1, Vzz's sign and axis say little.", "The remaining notes are on the crystal's structure and ground state.", "The crystal's relaxation moved far from the starting structure."]}, "run_times": {"this_property": ["r²SCAN+rVV10 single point with electric field gradients (22 atoms, 80 k-points, spin-polarised): 67 s on 16 vCPUs (Intel Xeon)."]}}